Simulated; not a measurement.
{"material": "amorphous Sc₀.₆Ga₀.₄O₁.₅ on 4H-SiC", "family": "amorphous insulators on GaN and silicon carbide", "design": {"channel": "4H-SiC", "host": "Sc", "guest": "Ga", "share": 0.4, "nitrogen": 0}, "what": "band alignment of amorphous Sc₀.₆Ga₀.₄O₁.₅ on 4H-SiC(0001)", "method": "The line-up is the mean of 10 stacks in r²SCAN, and the insulator's edges are the median of 6 vibrating cells in dielectric-dependent PBE0. All were quenched with the learned potential PET-MAD. The channel's edges are HSE06's, with spin–orbit coupling. The code is our DFT code, but for the channel's lattice and spin–orbit shift and the permittivity, which are VASP's. The interfaces are abrupt, with no interlayer. A stack has a gap if r²SCAN gives it over 0.3 eV at its one k-point. The others are averaged in, and the barriers are unsound if they are the majority. The optical permittivity is from r²SCAN in VASP.", "check_against_measurements": {"summary": "Barriers for holes were compared with 18 photoemission values from three groups, mostly of simple oxides on GaN. A change of insulator within one group's values was 0.63 eV off, against 1.03 eV for predicting no change, but among the metal oxides alone it was hardly better than predicting no change. Barriers for electrons failed the same check (1.6 eV off, no better than no change), and oxynitrides, the interface's own dipole and the other properties are unchecked.", "properties": {"barrier for holes": {"bar": "missed, with an error in a change of 0.63 eV, where 0.5 was allowed and predicting no change gives 1.03", "least_change_taken_as_resolved": "0.65 eV"}}, "failed": {"barrier for electrons": "an error in a change of 1.63 eV, against a bar of 0.50 and 1.60 for predicting no change"}}, "known_limit": "Against 12 measured cases on GaN and SiC, ten of this method's conduction edges were within about 0.8 eV, as often high as low. MgO's was about 3 eV too low, and that of an oxide of Al and Ti 1.5 eV too high. So a change in the barrier for electrons between insulators was no better than predicting none.", "caveats": ["By our own rule, a cell is partly crystallised if its cations' strongest Bragg peak is over half a perfect crystal's. Glassy ones have 0.15 to 0.4 of it, and some lie between.", "The hybrid's gaps of these glasses can miss those of real films by about 2 eV either way. Silica's is 9.9 eV against a measured 8.9 (Afanas'ev and Stesmans, 2000), and MgO's barriers on GaN are 2.3 eV for holes and 0.1 for electrons, against a measured 1.2 and 2.8 (Supardan and colleagues, 2019)."], "percent_of_stacks_with_a_gap": 100.0, "channel_gap_ev": 3.137, "values": {"electron_barrier_ev": 0.122, "hole_barrier_ev": 2.172, "insulator_gap_ev": 5.431, "density_g_cm3": 4.08, "optical_permittivity": 3.762}, "standard_errors_of_sampling": {"electron_barrier_ev": 0.118, "hole_barrier_ev": 0.091, "insulator_gap_ev": 0.109, "density_g_cm3": 0.054, "optical_permittivity": 0.046}, "partly_crystallised_but_counted_with_the_rest": {"stacks": "0 of 10", "cells_of_the_glass": "0 of 6"}, "definitions": "The barrier for holes is the channel's valence edge less the insulator's, and that for electrons is the insulator's conduction edge less the channel's. By our own rule, the glass's valence edge passes over one filled level for every 20 anions, which in oxides usually puts it 0.2 to 0.7 eV under the highest, and with nitrogen can put it further. Its conduction edge passes over up to as many empty levels that are spread over fewer than ten atoms.", "run_times": ["r²SCAN and HSE06 on the channel's crystal in our DFT code (8 atoms): 8 s on 16 vCPUs (Intel Xeon).", "melt, quench and vibrations of the glass with PET-MAD, 6 runs (115 atoms): 1,354 to 2,599 s each on 4 vCPUs (AMD EPYC, Intel Xeon).", "r²SCAN relaxation of the glass in our DFT code, 6 runs (115 atoms): 100 to 635 s each on 16 vCPUs (AMD EPYC, Intel Xeon).", "levels of the glass in our DFT code, once with HSE06 and twice with dielectric-dependent PBE0, 6 runs (115 atoms): 388 to 642 s each on 16 vCPUs (AMD EPYC).", "melt and quench of the insulator on the channel with PET-MAD, 10 runs (285 atoms): 927 to 1,971 s each on 16 vCPUs (AMD EPYC, Intel Xeon).", "r²SCAN relaxation of the stack in our DFT code, 10 runs (381 atoms): 204 to 330 s each on 16 vCPUs (AMD EPYC, Intel Xeon)."]}